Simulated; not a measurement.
{"material": "amorphous Nb₆₁Si₂₆Zr₁₃ oxide", "family": "optical oxide films and glasses", "design": {"base": "Nb", "second": "Si", "second_percent": 26, "third": "Zr", "third_percent": 13, "fourth": null, "fourth_percent": 0}, "nominal_atomic_percent": {"Nb": 18.46, "O": 69.74, "Si": 7.87, "Zr": 3.93}, "method": "The learned potential PET-MAD-S 1.6 cooled 6 melts of about 99 atoms (starting temperature 3500 to 4400 K) at 77 to 97 K/ps, with its pressure corrected to DFT's, to 45% of their starting temperature, and then to 300 K in a few ps. r²SCAN+rVV10 then relaxed each glass's atoms and volume at 0 K. Springs kept the hot anions from pairing. So fast a quench leaves more disorder than a real glass has, and the composition may really crystallise or unmix. VASP then calculated the cells in r²SCAN+rVV10 at one k-point, without spin. A learned potential proposes how the ions follow a strain or a field, and directions in which it slides are pinned. That can leave one cell's modulus a fifth too high. The moduli are Voigt's averages, an upper bound. Neighbours are counted within 1.32 times the cation's usual distance to its three nearest anions, and their means are over the cations. The mean bond length averages each kind of bond's median. The formation energy is from the elements' crystals and molecules, with no correction. The electrons' responses are plain r²SCAN's. The spectrum is of independent electrons on a finer mesh, with the empty bands raised by HSE06's shift. Tauc's line is fitted where α is 30,000 to 200,000 per cm, and no gap is given where it ends well below the cells' lowest transitions. The index is at 633 nm, from ε∞ in a finite field, with that spectrum's dispersion.", "check_against_measurements": {"summary": "Against measurements on dense films and bulk glasses of oxides and oxynitrides, this method's mean error, and its root-mean-square error in a change, were: density 1% low and 5% (45 cases); Young's modulus 18% low and 21% (29 cases); index 1% high and 3% (34 cases); dielectric constant κ 3% low and 37% (76 cases); Tauc gap 13% low and 23% (31 cases, and 1 with no value). Over amorphous materials of all sorts, they were 1% high and 2% for 50 bond lengths, and 1% high and 13% for 53 coordination numbers. No formation energy or thermal conductivity was compared.", "properties": {"density": {"bar": "met", "least_change_taken_as_resolved": "12%"}, "Young's modulus": {"bar": "missed, with an error in a change of 21% (23% among films), against a bar of 11% and 64% for predicting no change", "least_change_taken_as_resolved": "26%"}, "refractive index": {"bar": "missed, with an error in a change of 4.1% among films, against a bar of 3.5% and 19% for predicting no change", "least_change_taken_as_resolved": "7%"}, "dielectric constant κ": {"bar": "missed, with an error in a change of 37% (45% among films), against a bar of 15% and 90% for predicting no change", "least_change_taken_as_resolved": "57%"}, "Tauc gap": {"bar": "missed, with an error in a change of 23%, against a bar of 9% and 39% for predicting no change", "least_change_taken_as_resolved": "26%"}, "mean bond length": {"bar": "missed, with an error in a change of 2.7% among films, against a bar of 2% and 22% for predicting no change", "least_change_taken_as_resolved": "4%"}, "mean coordination number": {"bar": "missed, with an error in a change of 13% (15% among films), against a bar of 10% and 69% for predicting no change", "least_change_taken_as_resolved": "17%"}}}, "density_g_per_cm3": {"mean": 3.849, "standard_error": 0.095, "cells": 6}, "youngs_modulus_gpa": {"mean": 69.736, "standard_error": 4.571, "cells": 6}, "refractive_index": {"mean": 2.002, "standard_error": 0.021, "cells": 4}, "static_dielectric_constant": {"mean": 16.923, "standard_error": 1.755, "cells": 4}, "tauc_gap_ev": {"mean": 4.359, "standard_error": 0.053, "cells": 4}, "mean_coordination": {"mean": 5.128, "standard_error": 0.059, "cells": 6}, "mean_bond_length_angstrom": {"mean": 1.898, "standard_error": 0.004, "cells": 6}, "formation_energy_ev_per_atom": {"mean": -2.949, "standard_error": 0.009, "cells": 6}, "neighbours": {"Nb": {"O": {"number": 5.455, "median_distance_angstrom": 1.942}}, "O": {"Nb": {"number": 1.446, "median_distance_angstrom": 1.942}, "Si": {"number": 0.455, "median_distance_angstrom": 1.626}, "Zr": {"number": 0.323, "median_distance_angstrom": 2.082}}, "Si": {"O": {"number": 4.021, "median_distance_angstrom": 1.626}}, "Zr": {"O": {"number": 5.826, "median_distance_angstrom": 2.082}}}, "spectrum": {"note": "Near and below the gap it includes the defect states that so fast a quench leaves.", "photon_energy_ev": [3.4, 3.9, 4.4, 4.9, 5.4, 5.9, 6.4, 6.9, 7.4], "epsilon_2": [0.0, 0.0, 0.035, 0.828, 2.686, 4.079, 4.547, 4.369, 3.989]}, "notes_on_the_results": {"remarks": ["HSE06's highest filled and lowest empty levels at Γ, which may be a defect's, lie 4.48, 4.45, 4.36, 4.39 eV apart in the cells. It puts the six levels on each side of the gap 1.09 eV further apart, on average, than r²SCAN does.", "Tauc's line is fitted to the cells' mean r²SCAN spectrum of independent electrons, raised by that much, where α is 30,000 to 200,000 cm⁻¹. α first reaches 10,000 cm⁻¹ at 4.55 eV and 100,000 cm⁻¹ at 5.00 eV.", "The cells' own indices are 1.950, 2.039, 2.031, 1.986, and those cells' mean density is 3.979 g/cm³."]}, "run_times": ["melt and quench on the learned potential PET-MAD-S 1.6, 6 runs (96 to 103 atoms): 3,852 to 4,677 s each on 4 vCPUs (Intel Xeon).", "r²SCAN+rVV10 relaxation in VASP, 6 runs (96 to 103 atoms): 295 to 585 s each on 16 vCPUs (AMD EPYC, Intel Xeon).", "r²SCAN response to a field in VASP, 4 runs (96 to 99 atoms): 1,365 to 2,463 s each on 16 vCPUs (Intel Xeon).", "r²SCAN+rVV10 force constants in VASP, 4 runs (96 to 99 atoms): 456 to 862 s each on 16 vCPUs (AMD EPYC, Intel Xeon).", "r²SCAN+rVV10 elastic constants in VASP, 6 runs (96 to 103 atoms): 795 to 2,155 s each on 16 vCPUs (AMD EPYC, Intel Xeon).", "HSE06 levels in VASP, 4 runs (96 to 99 atoms): 229 to 238 s each on 16 vCPUs (AMD EPYC, Intel Xeon).", "r²SCAN optical spectrum in VASP, 4 runs (96 to 99 atoms): 619 to 1,046 s each on 16 vCPUs (AMD EPYC, Intel Xeon).", "r²SCAN response to a field in VASP (again, by damped steps, as the Born charges had missed their sum rule) (99 atoms): 2,760 s on 16 vCPUs (Intel Xeon)."]}